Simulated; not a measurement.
{"formula": "MgRhSn4", "space_group": "I4/mcm", "property": "Bader charges", "method": {"name": "r²SCAN, with Bader's analysis of the density", "program": "our DFT code", "known_error": "In our tests on over 100 crystals, our DFT code's and VASP's mean charges of an element differed by 0.01 e in the median, and by about 0.3 e at most, in perchlorates, where our DFT code's match a calculation with all the electrons."}, "notes": ["A Bader charge is not an oxidation state: in a salt it's usually smaller, and in an alloy it also counts how the atoms share the space.", "Our own script averages the atoms' charges, and gives any maximum of the density on a bond between two like atoms of a non-metal or metalloid to those atoms.", "Electrons between the atoms, as in an electride, count as an atom's unless the density has a maximum there.", "The values leave out spin–orbit coupling.", "The remaining notes are on the crystal's structure and ground state.", "r²SCAN puts grey tin, the reference for Sn, about 0.1 eV per atom too far below white tin, the metal (against the real difference in Mehl et al., arXiv:2010.07168). So a metal's formation energy can be about 0.1 eV too high for each Sn atom, as our fit to measured intermetallics also finds, with a wide scatter. That changes its energy above the hull only where elemental Sn is a competing phase."], "structure": {"cell": {"a": 6.775, "c": 11.685}, "sites": [["Mg", "4c", 0, 0, 0], ["Rh", "4a", 0, 0, 0.25], ["Sn", "16l", 0.1563, 0.6563, 0.1406]], "relaxed_in": "r²SCAN", "starting_structure": "a calculated one, made by putting other elements into a structure from the Materials Project or the Crystallography Open Database and relaxing it with the learned potential PET-OMat"}, "values": {"mean_charges_e": {"Mg": 1.56, "Rh": -1.1, "Sn": -0.12}, "mean_basin_volumes_Å3": {"Mg": 6.6, "Rh": 21.7, "Sn": 26.4}}, "ground_state": {"method": "r²SCAN", "program": "our DFT code", "energy_above_hull_meV_per_atom": 59, "magnetic_order": "none"}, "run_times": {"this_property": ["Our DFT code, r²SCAN single point with Bader charges (12 atoms, 300 k-points): 37 s on 4 vCPUs (AMD EPYC)."]}}